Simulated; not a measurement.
{"series": "Al0.75Sc0.25N with 6 X on cation sites, in a cell of 48 formula units, stress-free", "what_changes": "the element X", "about": "These values are gathered from the members' own records, and the series may have further members that aren't given here. A pair of members is compared in the methods that have both. The methods disagree on it if two put it in opposite orders, each by more than any stated margin, and it's otherwise too close to tell if one is within that margin. Signs are counted likewise. A percentage is null where the mean size is within the margin. Agreement between methods doesn't show that they're right.", "quantities": [{"quantity": "the rock salt phase's energy over the wurtzite phase's, in meV per formula unit", "methods_and_checks": ["DFT, from structures that the learned potential PET-MAD proposed. Each semilocal functional has its own relaxations, and any other method is a single point on those of r²SCAN+rVV10. Rock salt's cations are always quasi-random. The nearest checks against measurements follow, for r²SCAN+rVV10. The dopant's share past which rock salt is lower than wurtzite, against where it first appears in films: 33% off on 4 values (mark 25%). This missed our marks. It's 49% against 35 to 40% in AlScN, 37% against 58% in ZnMgO, and 19% against 30% in AlCrN."], "members": [{"member": "B", "r²SCAN+rVV10": 159.3, "r²SCAN": 191.3, "PBEsol": 96.1, "LDA": 82.0, "HSE06": 161.5}, {"member": "Y", "r²SCAN+rVV10": 178.6, "r²SCAN": 221.3, "PBEsol": 102.1, "LDA": 85.5, "HSE06": 188.3}, {"member": "La", "note": "No value, as the rock salt phase distorted past our own limit of 0.40 Å rms."}, {"member": "Lu", "r²SCAN+rVV10": 143.7, "r²SCAN": 189.8, "PBEsol": 69.9, "LDA": 49.7, "HSE06": 161.7}, {"member": "Gd", "r²SCAN+rVV10": 212.0, "r²SCAN": 253.0, "PBEsol": 136.5, "LDA": 120.6, "HSE06": 225.0}, {"member": "In", "r²SCAN+rVV10": 232.5, "r²SCAN": 279.5, "PBEsol": 164.7, "LDA": 147.8, "HSE06": 251.6}], "agreement": {"margin": 2.0, "all methods": {"on_each_member's_sign": {"agree": 5, "disagree": 0}, "on_each_pair's_order": {"agree": 9, "disagree": 0, "too_close_to_tell": 1}}, "r²SCAN against r²SCAN+rVV10": {"on_each_member's_sign": {"agree": 5, "disagree": 0}, "on_each_pair's_order": {"agree": 9, "disagree": 0, "too_close_to_tell": 1}, "mean_difference": 41.8, "mean_absolute_difference_as_percent_of_the_mean_size": 22.5, "mean_absolute_difference_in_changes_between_members_as_percent_of_their_mean_size": 15.2}, "PBEsol against r²SCAN+rVV10": {"on_each_member's_sign": {"agree": 5, "disagree": 0}, "on_each_pair's_order": {"agree": 10, "disagree": 0}, "mean_difference": -71.4, "mean_absolute_difference_as_percent_of_the_mean_size": 38.5, "mean_absolute_difference_in_changes_between_members_as_percent_of_their_mean_size": 14.9}, "LDA against r²SCAN+rVV10": {"on_each_member's_sign": {"agree": 5, "disagree": 0}, "on_each_pair's_order": {"agree": 10, "disagree": 0}, "mean_difference": -88.1, "mean_absolute_difference_as_percent_of_the_mean_size": 47.6, "mean_absolute_difference_in_changes_between_members_as_percent_of_their_mean_size": 18.2}, "HSE06 against r²SCAN+rVV10": {"on_each_member's_sign": {"agree": 5, "disagree": 0}, "on_each_pair's_order": {"agree": 9, "disagree": 0, "too_close_to_tell": 1}, "mean_difference": 12.4, "mean_absolute_difference_as_percent_of_the_mean_size": 6.7, "mean_absolute_difference_in_changes_between_members_as_percent_of_their_mean_size": 18.3}}}, {"quantity": "the wurtzite phase's gap, in eV", "methods_and_checks": ["DFT, from structures that the learned potential PET-MAD proposed. Each semilocal functional has its own relaxations, and any other method is a single point on those of r²SCAN+rVV10. The gap counts a defect's level. The nearest checks against measurements follow. The HSE06 gap, against AlScN, AlBN, AlYN and ZnMgO films: 12% off on 13 values (mark 10%); the changes are 39% off; 7 of 8 go the right way. This missed our marks."], "members": [{"member": "B", "r²SCAN+rVV10": 2.43, "r²SCAN": 2.45, "PBEsol": 2.03, "LDA": 1.99, "HSE06": 3.26}, {"member": "Y", "r²SCAN+rVV10": 3.54, "r²SCAN": 3.57, "PBEsol": 3.09, "LDA": 3.05, "HSE06": 4.38}, {"member": "La", "r²SCAN+rVV10": 2.74, "r²SCAN": 2.77, "PBEsol": 2.3, "LDA": 2.34, "HSE06": 3.53}, {"member": "Lu", "r²SCAN+rVV10": 3.63, "r²SCAN": 3.68, "PBEsol": 3.14, "LDA": 3.09, "HSE06": 4.53}, {"member": "Gd", "r²SCAN+rVV10": 3.42, "r²SCAN": 3.44, "PBEsol": 2.99, "LDA": 2.96, "HSE06": 4.24}, {"member": "In", "r²SCAN+rVV10": 3.42, "r²SCAN": 3.44, "PBEsol": 2.91, "LDA": 3.08, "HSE06": 4.18}], "agreement": {"margin": 0.03, "all methods": {"on_each_member's_sign": {"agree": 6, "disagree": 0}, "on_each_pair's_order": {"agree": 12, "disagree": 1, "too_close_to_tell": 2}}, "r²SCAN against r²SCAN+rVV10": {"on_each_member's_sign": {"agree": 6, "disagree": 0}, "on_each_pair's_order": {"agree": 14, "disagree": 0, "too_close_to_tell": 1}, "mean_difference": 0.0283, "mean_absolute_difference_as_percent_of_the_mean_size": 0.9, "mean_absolute_difference_in_changes_between_members_as_percent_of_their_mean_size": 2.3}, "PBEsol against r²SCAN+rVV10": {"on_each_member's_sign": {"agree": 6, "disagree": 0}, "on_each_pair's_order": {"agree": 14, "disagree": 0, "too_close_to_tell": 1}, "mean_difference": -0.453, "mean_absolute_difference_as_percent_of_the_mean_size": 14.2, "mean_absolute_difference_in_changes_between_members_as_percent_of_their_mean_size": 8.8}, "LDA against r²SCAN+rVV10": {"on_each_member's_sign": {"agree": 6, "disagree": 0}, "on_each_pair's_order": {"agree": 12, "disagree": 0, "too_close_to_tell": 3}, "mean_difference": -0.445, "mean_absolute_difference_as_percent_of_the_mean_size": 13.9, "mean_absolute_difference_in_changes_between_members_as_percent_of_their_mean_size": 15.4}, "HSE06 against r²SCAN+rVV10": {"on_each_member's_sign": {"agree": 6, "disagree": 0}, "on_each_pair's_order": {"agree": 14, "disagree": 0, "too_close_to_tell": 1}, "mean_difference": 0.823, "mean_absolute_difference_as_percent_of_the_mean_size": 25.8, "mean_absolute_difference_in_changes_between_members_as_percent_of_their_mean_size": 10.2}}}, {"quantity": "the barrier to uniform reversal by the layered hexagonal structure, in meV per formula unit", "methods_and_checks": ["DFT, from structures that the learned potential PET-MAD proposed. Each semilocal functional has its own relaxations, and any other method is a single point on those of r²SCAN+rVV10. A barrier is its top over the starting state, so it leaves out the larger climb from any lower structure on the way. Barriers have no measured values. The nearest checks against measurements follow, for r²SCAN+rVV10. The steepest slope of a uniform reversal's energy against its polarisation, in stress-free cells, against alloy films' coercive fields: 4.0 times as large on 9 values (mark 50%). This missed our marks. In clamped AlScN it's 6 times. Films switch by nuclei and moving walls. That slope's relative changes, against those of coercive fields: the changes are 39% off; 12 of 14 go the right way. This met our marks."], "members": [{"member": "B", "r²SCAN+rVV10": 179.9, "r²SCAN": 187.3, "PBEsol": 151.4, "LDA": 148.5, "HSE06": 182.8}, {"member": "Y", "r²SCAN+rVV10": 116.5, "r²SCAN": 125.5, "PBEsol": 80.1, "LDA": 75.7, "HSE06": 112.9}, {"member": "La", "r²SCAN+rVV10": 169.5, "r²SCAN": 176.2, "PBEsol": 128.4, "LDA": 125.4, "HSE06": 167.1}, {"member": "Lu", "r²SCAN+rVV10": 97.7, "r²SCAN": 107.3, "PBEsol": 65.6, "LDA": 59.6, "HSE06": 98.9}, {"member": "Gd", "r²SCAN+rVV10": 136.0, "r²SCAN": 145.2, "PBEsol": 97.3, "LDA": 93.2, "HSE06": 134.0}, {"member": "In", "r²SCAN+rVV10": 156.8, "r²SCAN": 167.3, "PBEsol": 125.2, "LDA": 120.9, "HSE06": 158.8}], "agreement": {"margin": 2.0, "all methods": {"on_each_member's_sign": {"agree": 6, "disagree": 0}, "on_each_pair's_order": {"agree": 15, "disagree": 0}}, "r²SCAN against r²SCAN+rVV10": {"on_each_member's_sign": {"agree": 6, "disagree": 0}, "on_each_pair's_order": {"agree": 15, "disagree": 0}, "mean_difference": 8.73, "mean_absolute_difference_as_percent_of_the_mean_size": 6.1, "mean_absolute_difference_in_changes_between_members_as_percent_of_their_mean_size": 4.4}, "PBEsol against r²SCAN+rVV10": {"on_each_member's_sign": {"agree": 6, "disagree": 0}, "on_each_pair's_order": {"agree": 15, "disagree": 0}, "mean_difference": -34.7, "mean_absolute_difference_as_percent_of_the_mean_size": 24.3, "mean_absolute_difference_in_changes_between_members_as_percent_of_their_mean_size": 15.0}, "LDA against r²SCAN+rVV10": {"on_each_member's_sign": {"agree": 6, "disagree": 0}, "on_each_pair's_order": {"agree": 15, "disagree": 0}, "mean_difference": -38.9, "mean_absolute_difference_as_percent_of_the_mean_size": 27.2, "mean_absolute_difference_in_changes_between_members_as_percent_of_their_mean_size": 14.7}, "HSE06 against r²SCAN+rVV10": {"on_each_member's_sign": {"agree": 6, "disagree": 0}, "on_each_pair's_order": {"agree": 15, "disagree": 0}, "mean_difference": -0.317, "mean_absolute_difference_as_percent_of_the_mean_size": 1.6, "mean_absolute_difference_in_changes_between_members_as_percent_of_their_mean_size": 8.3}}}, {"quantity": "the barrier on the lowest free path found, in meV per formula unit", "methods_and_checks": ["DFT, from structures that the learned potential PET-MAD proposed. Each semilocal functional has its own relaxations, and any other method is a single point on those of r²SCAN+rVV10. A barrier is its top over the starting state, so it leaves out the larger climb from any lower structure on the way. On a free path the rows of atoms needn't reverse in step, so its barrier depends on the cell's size. The main method is r²SCAN+rVV10. The other methods have only the saddle that is highest in the main one. Barriers have no measured values. The nearest checks against measurements follow, for r²SCAN+rVV10. The steepest slope of a uniform reversal's energy against its polarisation, in stress-free cells, against alloy films' coercive fields: 4.0 times as large on 9 values (mark 50%). This missed our marks. In clamped AlScN it's 6 times. Films switch by nuclei and moving walls. That slope's relative changes, against those of coercive fields: the changes are 39% off; 12 of 14 go the right way. This met our marks."], "members": [{"member": "B", "note": "Its own record lists a doubt. In LDA no saddle was found near the free path's top, so it has no value there.", "r²SCAN+rVV10": 44.5, "r²SCAN": 44.6, "PBEsol": 38.4, "HSE06": 42.9}, {"member": "Y", "r²SCAN+rVV10": 51.6, "r²SCAN": 48.9, "PBEsol": 49.0, "LDA": 50.7, "HSE06": 48.1}, {"member": "La", "r²SCAN+rVV10": 42.9, "r²SCAN": 39.7, "PBEsol": 40.8, "LDA": 43.5, "HSE06": 38.3}, {"member": "Lu", "r²SCAN+rVV10": 60.0, "r²SCAN": 59.0, "PBEsol": 54.3, "LDA": 54.6, "HSE06": 56.1}, {"member": "Gd", "r²SCAN+rVV10": 49.3, "r²SCAN": 46.0, "PBEsol": 47.6, "LDA": 50.1, "HSE06": 44.6}, {"member": "In", "r²SCAN+rVV10": 80.5, "r²SCAN": 77.9, "PBEsol": 76.4, "LDA": 79.6, "HSE06": 77.4}], "agreement": {"margin": 2.0, "all methods": {"on_each_member's_sign": {"agree": 6, "disagree": 0}, "on_each_pair's_order": {"agree": 12, "disagree": 1, "too_close_to_tell": 2}}, "r²SCAN against r²SCAN+rVV10": {"on_each_member's_sign": {"agree": 6, "disagree": 0}, "on_each_pair's_order": {"agree": 13, "disagree": 0, "too_close_to_tell": 2}, "mean_difference": -2.12, "mean_absolute_difference_as_percent_of_the_mean_size": 3.9, "mean_absolute_difference_in_changes_between_members_as_percent_of_their_mean_size": 10.0}, "PBEsol against r²SCAN+rVV10": {"on_each_member's_sign": {"agree": 6, "disagree": 0}, "on_each_pair's_order": {"agree": 13, "disagree": 0, "too_close_to_tell": 2}, "mean_difference": -3.72, "mean_absolute_difference_as_percent_of_the_mean_size": 6.8, "mean_absolute_difference_in_changes_between_members_as_percent_of_their_mean_size": 14.5}, "HSE06 against r²SCAN+rVV10": {"on_each_member's_sign": {"agree": 6, "disagree": 0}, "on_each_pair's_order": {"agree": 13, "disagree": 0, "too_close_to_tell": 2}, "mean_difference": -3.57, "mean_absolute_difference_as_percent_of_the_mean_size": 6.5, "mean_absolute_difference_in_changes_between_members_as_percent_of_their_mean_size": 8.6}, "LDA against r²SCAN+rVV10": {"on_each_member's_sign": {"agree": 5, "disagree": 0}, "on_each_pair's_order": {"agree": 9, "disagree": 0, "too_close_to_tell": 1}, "mean_difference": -1.16, "mean_absolute_difference_as_percent_of_the_mean_size": 3.0, "mean_absolute_difference_in_changes_between_members_as_percent_of_their_mean_size": 16.2}}}, {"quantity": "the polarisation that reverses by the layered hexagonal structure, in μC/cm²", "methods_and_checks": ["DFT, from structures that the learned potential PET-MAD proposed. Each semilocal functional has its own relaxations, and any other method is a single point on those of r²SCAN+rVV10. The nearest checks against measurements follow, for r²SCAN+rVV10. The polarisation, against the remanent one of AlScN, AlBN, AlYN, AlGdN, GaScN and ZnMgO films: 7% off on 15 values (mark 10%); the changes are 37% off; 6 of 6 go the right way. This met our marks."], "members": [{"member": "B", "r²SCAN+rVV10": 114.6, "r²SCAN": 115.3, "PBEsol": 112.7, "LDA": 113.3}, {"member": "Y", "r²SCAN+rVV10": 103.1, "r²SCAN": 103.9, "PBEsol": 101.1, "LDA": 101.4}, {"member": "La", "r²SCAN+rVV10": 107.0, "r²SCAN": 107.0, "PBEsol": 105.4, "LDA": 106.7}, {"member": "Lu", "r²SCAN+rVV10": 104.2, "r²SCAN": 105.2, "PBEsol": 102.1, "LDA": 102.1}, {"member": "Gd", "r²SCAN+rVV10": 104.9, "r²SCAN": 105.5, "PBEsol": 103.1, "LDA": 103.7}, {"member": "In", "r²SCAN+rVV10": 116.2, "r²SCAN": 116.3, "PBEsol": 115.8, "LDA": 117.3}], "agreement": {"margin": 0.3, "all methods": {"on_each_member's_sign": {"agree": 6, "disagree": 0}, "on_each_pair's_order": {"agree": 14, "disagree": 0, "too_close_to_tell": 1}}, "r²SCAN against r²SCAN+rVV10": {"on_each_member's_sign": {"agree": 6, "disagree": 0}, "on_each_pair's_order": {"agree": 14, "disagree": 0, "too_close_to_tell": 1}, "mean_difference": 0.533, "mean_absolute_difference_as_percent_of_the_mean_size": 0.5, "mean_absolute_difference_in_changes_between_members_as_percent_of_their_mean_size": 7.3}, "PBEsol against r²SCAN+rVV10": {"on_each_member's_sign": {"agree": 6, "disagree": 0}, "on_each_pair's_order": {"agree": 15, "disagree": 0}, "mean_difference": -1.63, "mean_absolute_difference_as_percent_of_the_mean_size": 1.5, "mean_absolute_difference_in_changes_between_members_as_percent_of_their_mean_size": 9.9}, "LDA against r²SCAN+rVV10": {"on_each_member's_sign": {"agree": 6, "disagree": 0}, "on_each_pair's_order": {"agree": 15, "disagree": 0}, "mean_difference": -0.917, "mean_absolute_difference_as_percent_of_the_mean_size": 1.2, "mean_absolute_difference_in_changes_between_members_as_percent_of_their_mean_size": 20.5}}}]}